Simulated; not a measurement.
{"formula": "ZnInGaTe4", "space_group": "I-4", "property": "spin–orbit splittings at the band edges", "method": {"name": "r²SCAN with spin–orbit coupling", "program": "dft", "known_error": "In our tests on 11 semiconductors with no atom heavier than tellurium, r²SCAN's split-off energies were typically 5% under the measured ones (in Carrier and Wei, arXiv:cond-mat/0403409), while its gaps are usually too narrow, and its spin splittings have had only one test against measurement (Sakano et al., arXiv:1205.3005)."}, "notes": ["The bands, and so the gap, were made self-consistent with spin–orbit coupling, with no atom moved.", "Coordinates of k are in the reciprocal axes of the conventional cell.", "The remaining notes are on the crystal's structure and ground state.", "The gap in r²SCAN+rVV10 is typically 20 to 30% too narrow, by our tests.", "With spin–orbit coupling a gap in r²SCAN+rVV10 is usually too narrow, so it needn't be nearer the real one than the gap without."], "structure": {"cell": {"a": 6.135, "c": 11.895}, "sites": [["Zn", "2a", 0, 0, 0], ["In", "2b", 0, 0, 0.5], ["Ga", "2c", 0, 0.5, 0.25], ["Te", "8g", 0.227, 0.2507, 0.8619]], "relaxed_in": "r²SCAN+rVV10", "starting_structure": "a calculated one from the Open Quantum Materials Database"}, "values": {"r²SCAN_gap_without_the_coupling_eV": 1.5, "r²SCAN_gap_with_the_coupling_eV": 1.23, "valence_top_at": "Γ", "conduction_bottom_at": "zone-boundary point k = (0, 0, 1)", "valence_split_off_energy_eV": 0.83, "valence_spin_splitting_meV": 0, "valence_spin_splitting_coefficient_α_eV_Å": 0.12, "conduction_spin_splitting_meV": 0, "conduction_spin_splitting_coefficient_α_eV_Å": 0.11}, "ground_state": {"method": "r²SCAN+rVV10", "program": "dft", "energy_above_hull_meV_per_atom": 4, "magnetic_order": "none"}, "notes_on_the_results": {"notes": ["Without the coupling, the valence edge at Γ has three levels within 137 meV. With it, the second pair of levels there lies 100 meV lower than the first, and the third 889 meV lower. That fits one threefold level which the crystal field has split, with a split-off energy of 831 meV, though the levels' orbitals weren't examined.", "Without the coupling, the conduction edge isn't a threefold level that lies clear of the other bands, so it gets no split-off energy.", "Spins at the valence edge: the band's two branches lie within 1 meV of each other. Near Γ they part by 2αk, with a linear coefficient α of 0.12 eV Å across [0 0 1] and next to nothing along it. The two branches carry next to no spin.", "Spins at the conduction edge: the band's two branches lie within 1 meV of each other. Near the zone-boundary point k = (0, 0, 1) they part by 2αk, with a linear coefficient α of 0.11 eV Å across [0 0 1] and next to nothing along it. The spins turn the opposite way to k as k goes round the point, in Dresselhaus's pattern. Their component along any one axis makes up at most 50% of their squared length, with each direction of k weighted by its splitting squared. Rashba's pattern makes up 0% of the spins' squared length, with the same weights."]}, "run_times": {"this_property": ["r²SCAN single point, 2 runs (7 atoms): 9 s (4×4×4 k-mesh) and 18 s (200 k-points) on 4 vCPUs (AMD EPYC).", "r²SCAN single point with band energies, 2 runs (7 atoms, 4×4×4 k-mesh): 14 s (bands at 27 k-points) and 24 s (bands at 62 k-points) on 4 vCPUs (AMD EPYC).", "r²SCAN+SOC single point with band energies (7 atoms, 4×4×4 k-mesh, with a search for the band edges over many further k-points): 29 s on 16 vCPUs (AMD EPYC).", "Together these used 12 vCPU-minutes."]}}